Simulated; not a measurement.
{"formula": "Ir7Si", "space_group": "Fm-3m", "property": "electric field gradients and quadrupole couplings", "method": {"name": "r²SCAN", "program": "dft", "known_error": "These runs use's own PAW data, which differ from the ground state's."}, "notes": ["The gradients are for atoms at rest. Vzz is the tensor's principal value of largest size. A coupling is the size of eQVzz/h, for the isotope's tabulated quadrupole moment Q (Stone, IAEA, INDC(NDS)-0833, 2021). A site's number counts its element's sites in the structure's order.", "Spin–orbit coupling is left out, which can move the gradients at and beside Ir. In our tests it moved some heavy elements' by next to nothing, and Bi's in Bi₂Se₃ by over half."], "caution": "Some of these results are doubtful; see the notes after them.", "structure": {"cell": {"a": 7.65}, "sites": [["Ir", "4a", 0, 0, 0], ["Ir", "24d", 0, 0.25, 0.25], ["Si", "4b", 0.5, 0.5, 0.5]], "relaxed_in": "r²SCAN", "starting_structure": "a calculated one from the Alexandria database"}, "values": {"sites": {"Ir1": {"Vzz_1e21_V_per_m2": 0.0}, "Ir2": {"Vzz_1e21_V_per_m2": -12.1, "asymmetry": 0.89, "Vzz_axis": "along ⟨100⟩", "isotope": "191Ir", "quadrupole_coupling_size_MHz": 238, "highest_NQR_line_MHz": 134}, "Si": {"Vzz_1e21_V_per_m2": 0.0}}}, "ground_state": {"method": "r²SCAN", "program": "dft", "energy_above_hull_meV_per_atom": 109, "magnetic_order": "none"}, "notes_on_the_results": {"notes": ["By Löwdin's projections in the DFT code, Ir2's d orbitals hold 7.91 electrons, and dxy + dx²−y² − (dxz + dyz)/2 − dz² is 0.00, with z along the axis of Vzz. These counts move charge from anions to cations, so they compare only between sites with like neighbours, and to about 0.03 electron. A positive imbalance makes Vzz more positive, but uneven p orbitals, which aren't counted, often outweigh it.", "The gradient at Ir2 is less sure than the known error says.", "Where the asymmetry is near 1, Vzz's sign and axis say little."]}, "run_times": {"this_property": ["r²SCAN single point with electric field gradients (8 atoms, 15×15×15 k-mesh): 46 s on 4 vCPUs (Intel Xeon).", "r²SCAN single point with electric field gradients on a coarser k-mesh as a check (8 atoms, 12×12×12 k-mesh): 22 s on 4 vCPUs (Intel Xeon).", "r²SCAN single point (8 atoms, 9×9×9 k-mesh): 12 s on 4 vCPUs (AMD EPYC).", "Together these used 5.3 vCPU-minutes."]}}